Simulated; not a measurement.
{"formula": "VSi2", "space_group": "P6_422", "property": "relaxed structure and ground state", "method": {"name": "SCAN", "program": "VASP 6.6.1", "in_general": "The crystal is relaxed with density functional theory in VASP, a plane-wave PAW code, using SCAN, a meta-GGA functional, with spin. DFT starts from a learned potential's guess (PET-MAD or PET-OMat) where that lies near the starting structure, and from the starting structure too where the guess goes far. A few collinear magnetic orders are tried wherever a moment survives, and the relaxation keeps the starting symmetry unless such an order lowers it. All this is at 0 K, for perfectly ordered crystals, without zero-point energy, spin–orbit coupling, a Hubbard U or long-range dispersion forces. VASP gives the energies, forces and stresses, and our own optimiser moves the atoms and the cell, with the stress corrected for the finite cutoff."}, "caution": "Some of these results are doubtful; see the notes after them.", "values": {"volume_Å3_per_atom": 12.48, "density_g_per_cm3": 4.75, "formation_energy_eV_per_atom": -0.443, "band_gap_eV": 0.0, "magnetic_order": "ferromagnetic", "net_spin_moment_μB_per_formula_unit": 0.3, "largest_atomic_spin_moment_μB": 0.28}, "structure": {"cell": {"a": 4.534, "c": 6.311}, "sites": [["V", "3c", 0.5, 0, 0], ["Si", "6i", 0.163, 0.326, 0]], "relaxed_in": "SCAN", "starting_structure": "a measured one from the Crystallography Open Database", "before_relaxation": {"space_group": "P6_422", "cell": {"a": 4.573, "c": 6.374}, "sites": [["V", "3c", 0.5, 0, 0], ["Si", "6i", 0.1626, 0.3252, 0]]}}, "measured": ["Measured at an unlisted temperature: a = 4.573 Å and c = 6.374 Å (Materials Research Society Symposia Proceedings 646 N4.3.1, 2001; COD 1532198). The relaxed volume is 2.7% smaller. In the measured cell, the relaxed fractional coordinates put every atom within 0.01 Å of its measured place."], "notes_on_the_results": {"notes": ["Relaxed VSi₂: space group P6_422, 9 atoms in the primitive cell, 12.48 Å³ per atom, 4.75 g/cm³", "Neighbours: V has 10 Si (4 at 2.49, 4 at 2.60 and 2 at 2.65 Å) and 4 V at 3.09 Å. Si has 5 Si (2 at 2.46, 1 at 2.56 and 2 at 2.65 Å) and 5 V (2 at 2.49, 2 at 2.60 and 1 at 2.65 Å).", "Formation energy: −0.443 eV per atom, from bcc V (space group Im-3m, ferromagnetic in SCAN, unlike the real metal) and Si (space group Fd-3m).", "Magnetism: ferromagnetic, with a net moment of 0.30 μB per formula unit (μ₀M = 0.095 T). The moments within atomic spheres, whose radii are about 0.4 of each atom's shortest bond and so grow with it, are V 0.28 μB. DFT often gives a metal weak moments that the real one lacks, so these may not be real.", "This is the lowest state found from seven collinear starts. On the structure relaxed from parallel spins, rougher runs with fewer k-points give the states these energies in meV per V: parallel, 0; parallel (0.2 μB on only 2/3 of the V), +3.0; no moments, +3.6. With each relaxed and with the full k-points, the best other state lies 6.7 meV per V higher.", "Band gap (SCAN): none, so it is a metal. The density of states at the Fermi level, averaged over about 0.1 eV, is 0.40 per eV per atom. Its spin polarisation is 32%, in favour of the majority spin."]}, "run_times": {"this_calculation": ["VASP, SCAN single point, 9 runs: from 2.0 min (9 atoms, 245 k-points, light settings) to 27 min (9 atoms, 245 k-points, spin-polarised, light settings) on 4 vCPUs, summing to 74 min.", "VASP, SCAN single point, 4 runs (spin-polarised): from 4.5 min (9 atoms, 567 k-points) to 12 min (18 atoms, 120 k-points, light settings) on 16 vCPUs, summing to 36 min.", "The learned potential PET-OMat, finite-difference Hessian to precondition DFT's relaxation, 4 runs (9 atoms): 9 to 11 s each on 4 vCPUs (AMD EPYC), summing to 40 s.", "VASP, SCAN relaxation, 4 runs (9 atoms): from 3.6 min (245 k-points, 3 steps) to 9.2 min (245 k-points, spin-polarised, 4 steps) on 16 vCPUs, summing to 24 min.", "VASP, SCAN single point with band energies (9 atoms, 567 k-points, bands at 109 k-points, spin-polarised): 5.7 min on 16 vCPUs (AMD EPYC).", "Together these used 23 vCPU-hours."]}}